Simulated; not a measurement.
{"formula": "K3BP2", "space_group": "C2/c", "property": "surface energy and band edges", "of": {"face": "(1 1 0)", "termination": "P, with K at 0.36 Å beneath it as cut"}, "method": {"name": "r²SCAN+rVV10 on a slab, with HSE06 for the band edges that are marked so", "program": "dft", "known_error": "In our tests on ten faces, ionisation energies were on average 0.4 eV off in HSE06 and 0.8 in r²SCAN, and up to 1.1 and 1.7 too low (MgO), and seven faces' affinities 0.3 and 0.4 eV off on average, and up to 0.9 and 1.2; the surface energy is untested."}, "notes": ["The band edges are the crystal's own, and leave out the face's states in the gap.", "The slab is bare and stoichiometric. A learned potential (PET-OMat) chose its cut and starting positions, from which r²SCAN+rVV10 relaxed it, with its middle held. A reconstruction may have been missed.", "The remaining notes are on the crystal's structure and ground state.", "The gap in r²SCAN+rVV10 is typically 20 to 30% too narrow, by our tests."], "structure": {"cell": {"a": 9.245, "b": 8.787, "c": 8.996, "beta": 111.52}, "sites": [["K", "4e", 0, 0.152, 0.25], ["K", "8f", 0.2049, 0.4492, 0.9829], ["B", "4e", 0, 0.7826, 0.25], ["P", "8f", 0.1279, 0.2217, 0.6443]], "relaxed_in": "r²SCAN+rVV10", "starting_structure": "a measured one from the Crystallography Open Database", "slab": {"atoms": 36, "thickness_A": 18.4, "surface_cell": {"a": 6.38, "b": 9.0, "gamma": 74.6}}}, "values": {"surface_energy_J_per_m2": 0.44, "ionisation_energy_eV": 3.81, "electron_affinity_eV": 1.83, "ionisation_energy_hse06_eV": 4.0, "electron_affinity_hse06_eV": 1.59, "gap_at_face_eV": 1.86, "filled_surface_states_above_valence_top_eV": 0.12, "tensile_surface_stress_averaged_over_directions_N_per_m": -0.1, "outer_atoms_move_out_from_slab_middle_A": {"P": -0.24}}, "ground_state": {"method": "r²SCAN+rVV10", "program": "dft", "energy_above_hull_meV_per_atom": 0, "magnetic_order": "none"}, "notes_on_the_results": {"notes": ["The cut breaks 18.1 K–P (3.28 to 3.73 Å) and 7.2 K–B (3.25 Å) bonds per nm², besides 9.0 K–K (3.40 to 4.10 Å) contacts, for the two new faces together.", "Another cut of this face gives 0.35 J/m²."]}, "run_times": {"this_property": ["The learned potential PET-OMat, first guess at the structure, which DFT may not use (12 atoms): 9 s on 4 vCPUs (AMD EPYC).", "The learned potential PET-OMat, screening and relaxations of candidate slabs, 3 runs (at most 128 atoms): from 36 s (1 face) to 5.4 min (16 faces) on 16 vCPUs, summing to 6.8 min.", "r²SCAN+rVV10 relaxation in a fixed cell (24 atoms, 6 k-points, cell with vacuum, 5 steps): 41 s on 4 vCPUs (Intel Xeon 6975P-C).", "r²SCAN+rVV10 single point, 4 runs: from 7 s (12 atoms, 48 k-points) to 63 s (24 atoms, 12 k-points, cell with vacuum) on 4 vCPUs (Intel Xeon), summing to 96 s.", "r²SCAN+rVV10 relaxation in a fixed cell, 7 runs (cell with vacuum): from 8 s (24 atoms, 6 k-points, 5 steps) to 35 s (36 atoms, 6 k-points, 4 steps) on 16 vCPUs, summing to 2.6 min.", "r²SCAN+rVV10 single point, 7 runs (cell with vacuum): from 7 s (24 atoms, 12 k-points) to 33 s (36 atoms, 12 k-points) on 16 vCPUs (Intel Xeon), summing to 2.6 min.", "r²SCAN+rVV10 single point, 4 runs (24 atoms, 4 k-points, cell with vacuum): 26 to 31 s each on 4 vCPUs (Intel Xeon), summing to 1.9 min.", "r²SCAN+rVV10 single point with band energies, 4 runs (36 atoms, cell with vacuum): from 45 s (12 k-points, bands at 20 k-points) to 66 s (12 k-points, bands at 17 k-points) on 16 vCPUs (Intel Xeon), summing to 3.8 min.", "r²SCAN+rVV10 single point with band energies, 2 runs (12 atoms, bands at 1 k-point): 9 s (45 k-points) and 9 s (30 k-points) on 4 vCPUs (Intel Xeon).", "HSE06 single point with band energies (12 atoms, 45 k-points, bands at 4 k-points): 8 s on 16 vCPUs (AMD EPYC).", "HSE06 single point, 4 runs (24 atoms, 4 k-points, cell with vacuum): 12 to 31 s each on 16 vCPUs (Intel Xeon), summing to 1.7 min.", "Together these used 5.0 vCPU-hours.", "These runs were for 4 cuts of its faces together."]}}